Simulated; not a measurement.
{"formula": "CaVAs2O7", "space_group": "P2_1/c", "property": "effective masses", "method": {"name": "r²SCAN+U without spin–orbit coupling or phonons, as the bare bands' conductivity masses, averaged over each edge's carriers at 300 K", "program": "The DFT code and BoltzTraP2 26.3.1"}, "notes": ["A carrier's mass is the harmonic mean over directions.", "The distance to the next band is the least at one k-point, among the states within 0.1 eV of the edge.", "The moments are held in their order, which a real crystal may have lost at 300 K. Another order, even of nearly the same energy, can halve or double a heavy mass.", "Values are capped at 50 mₑ. A heavier mass is only rough, and the interpolation's noise can make it far too light.", "These masses can depend strongly on the U, and with the same U two codes differed by a quarter in one of our tests. Real carriers in such a crystal may hop as small polarons, which are left out.", "Coordinates of k are in the reciprocal axes of the conventional cell.", "The remaining notes are on the crystal's structure and ground state.", "r²SCAN+U can choose the wrong magnetic order, or give one to a crystal that really has none.", "A U can give moments to a compound with one d electron that really has none, as it does the metal SrVO₃, and VO₂, whose ions really pair."], "caution": "Some of these results are doubtful; see the notes after them.", "structure": {"cell": {"a": 8.083, "b": 8.401, "c": 10.384, "beta": 119.64}, "sites": [["Ca", "4e", 0.2408, 0.0678, 0.1039], ["V", "4e", 0.2966, 0.0608, 0.7114], ["As", "4e", 0.0348, 0.7491, 0.7414], ["As", "4e", 0.4335, 0.6959, 0.0352], ["O", "4e", 0.0455, 0.6099, 0.6307], ["O", "4e", 0.1088, 0.5714, 0.2178], ["O", "4e", 0.1829, 0.2559, 0.7731], ["O", "4e", 0.172, 0.7123, 0.9299], ["O", "4e", 0.2576, 0.1616, 0.5657], ["O", "4e", 0.4497, 0.6089, 0.1944], ["O", "4e", 0.4727, 0.6066, 0.6083]], "relaxed_in": "r²SCAN+U (U = 1 eV on V)", "starting_structure": "a calculated one from the Materials Project"}, "values": {"electron_mass_mₑ": 15, "electron_masses_by_direction_mₑ": {"along b": 7.2, "at 6° from a": 18, "at 6° from the normal to the ab plane": "over 50"}, "electron_density_of_states_mass_mₑ": 9.2, "effective_density_of_conduction_states_at_300_K_per_cm3": 7e+20, "conduction_bottom_at": "zone-boundary point k = (0, 0, 0.5)", "distance_to_the_next_conduction_band_of_its_spin_eV": 0.0, "hole_mass_mₑ": 13, "hole_masses_by_direction_mₑ": {"along b": 7.3, "along a": 10, "normal to the ab plane": "over 50"}, "hole_density_of_states_mass_mₑ": 9.1, "effective_density_of_valence_states_at_300_K_per_cm3": 6.9e+20, "valence_top_at": "zone-boundary point k = (0.5, 0, −0.5)", "distance_to_the_next_valence_band_of_its_spin_eV": 0.0}, "ground_state": {"method": "r²SCAN+U", "program": "dft", "energy_above_hull_meV_per_atom": 59, "magnetic_order": "antiferromagnetic", "kind_of_order_is_decided_in_this_method": false}, "notes_on_the_results": {"notes": ["Electrons, whose edge lies at the zone-boundary point k = (0, 0, 0.5): 7.21 mₑ along b, 17.5 at 6° from a and 130 at 6° from the normal to the ab plane, with a harmonic mean of 14.7. Their density-of-states mass, with all bands and valleys, is 9.21 mₑ. At the edge's own wavevector, the next band of its spin lies 0.10 eV higher. Among the states within 0.1 eV of the edge, that vertical distance falls to zero.", "Holes, whose edge lies at the zone-boundary point k = (0.5, 0, −0.5): 7.31 mₑ along b, 10.2 along a and 910 normal to the ab plane, with a harmonic mean of 12.7. Their density-of-states mass, with all bands and valleys, is 9.12 mₑ. At the edge's own wavevector, the next band of its spin lies 0.15 eV lower. Among the states within 0.1 eV of the edge, that vertical distance falls to zero.", "HSE06 puts the valence top at zone-boundary point k = (0.5, 0, 0), so the holes' masses may differ from these.", "The gap of these bands, 2.19 eV, is well under HSE06's, 3.74, but HSE06 can overstate the gaps of such compounds, so either may be the nearer.", "The remaining notes are on the crystal's structure and ground state.", "The magnetic order is undecided, since the lowest states are too close to rank with confidence.", "The gap depends on the order: in r²SCAN+U and on the same k-points, another state, with a net moment of 1.0 μB per formula unit, has a gap that is 0.06 eV narrower."], "on_the_method": {"known_error": "We have no test on magnets or on bands as narrow as its electrons' and holes', whose masses depend strongly on the functional and the U, and whose real carriers often hop as small polarons."}}, "run_times": {"this_property": ["r²SCAN+U single point with band energies, 4 runs (44 atoms, 60 k-points, spin-polarised): from 2.9 min (bands at 182 k-points) to 15 min (bands at 320 k-points) on 16 vCPUs, summing to 34 min.", "BoltzTraP2, band interpolation and Boltzmann transport (44 atoms, 8 bands, 174 irreducible k-points): 3 s on 4 vCPUs (Intel Xeon).", "Together these used 9.1 vCPU-hours."]}}